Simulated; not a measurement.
{"formula": "Mg2Pd3Sb", "space_group": "P-3m1", "property": "relaxed structure and formation energy", "method": {"name": "r²SCAN", "program": "dft", "known_error": "On alloys and other crystals with few anions or none in our tests, it missed measured formation enthalpies by 0.05 eV per atom and volumes by 1.5% on average. Its competing phases and elements may have used any of our builds. Put on one zero, their energies agreed within 0.13 meV per atom in nine of ten, but about one magnetic run in fifty ended in another state."}, "notes": ["A learned potential took the relaxation's first steps, and DFT finished it. No distortion of lower symmetry was looked for, except any that an order of spins or orbitals brings, so the crystal may be unstable against one.", "The values with spin–orbit coupling rest on a further run, with no atom moved. All the others leave it out.", "The hull is built from a list of measured and predicted phases of these elements, in the same method. Most of those were relaxed by a learned potential and then loosely by DFT, which in a few left the potential's cell as it was.", "In our tests the cohesive energies of 22 transition metals missed by 0.4 eV per atom on average, and a compound carries its elements' errors in proportion.", "The states at the Fermi level are averaged over about 0.1 eV.", "A label such as Pd1 counts that element's sites, in the structure's order.", "The formation energy is relative to hcp Mg, fcc Pd (ferromagnetic in r²SCAN, unlike the real metal; the moments lower that metal by about 10 meV per Pd atom) and rhombohedral Sb.", "Our list of phases has no other structure of this formula, so none was compared."], "values": {"formation_energy_eV_per_atom": -0.651, "energy_above_hull_meV_per_atom": 15, "cohesive_energy_eV_per_atom": 3.7, "band_gap_eV": 0.0, "states_at_fermi_level_per_eV_per_atom": 0.34, "unenhanced_sommerfeld_coefficient_mJ_per_K2_per_mol_of_atoms": 0.79, "density_g_per_cm3": 8.18, "volume_Å3_per_atom": 16.57, "magnetic_order": "none", "formation_energy_with_spin_orbit_eV_per_atom": -0.644, "band_gap_with_spin_orbit_eV": 0.0, "states_at_fermi_level_with_spin_orbit_per_eV_per_atom": 0.34, "dimensions_of_bonding": 3, "is_polar": false, "nearest_neighbours_Å": {"Mg–Pd": 2.73, "Pd–Sb": 2.77}, "neighbours": {"Mg": "8 Pd at 2.73 to 2.82 Å, 3 Mg at 3.17 Å and 3 Sb at 3.23 Å", "Pd1": "2 Sb at 2.77 Å, 6 Mg at 2.77 Å and 6 Pd at 3.21 Å", "Pd2": "5 Mg (1 at 2.73, 3 at 2.79 and 1 at 2.82 Å), 3 Sb at 2.79 Å and 6 Pd (3 at 3.21 and 3 at 3.22 Å)", "Sb": "8 Pd (2 at 2.77 and 6 at 2.79 Å) and 6 Mg at 3.23 Å"}, "lowest_mixture_of_other_formulas": [{"formula": "Mg2Pd5Sb", "space_group": "Pbam", "share_of_atoms": 0.444, "formation_energy_eV_per_atom": -0.639, "structure_is_from": "Alexandria"}, {"formula": "MgPdSb", "space_group": "F-43m", "share_of_atoms": 0.333, "formation_energy_eV_per_atom": -0.668, "structure_is_from": "the Materials Project"}, {"formula": "MgPd", "space_group": "Pm-3m", "share_of_atoms": 0.222, "formation_energy_eV_per_atom": -0.717, "structure_is_from": "the Materials Project"}], "energy_above_that_mixture_meV_per_atom": 15}, "structure": {"cell": {"a": 4.551, "c": 5.545}, "sites": [["Mg", "2d", "1/3", "2/3", 0.1602], ["Pd", "1a", 0, 0, 0], ["Pd", "2d", "1/3", "2/3", 0.6686], ["Sb", "1b", 0, 0, 0.5]], "relaxed_in": "r²SCAN", "before_relaxation": {"source": "a calculated one from the Alexandria database", "space_group": "P-3m1", "cell": {"a": 4.599, "c": 5.584}, "sites": [["Mg", "2d", "1/3", "2/3", 0.1579], ["Pd", "1a", 0, 0, 0], ["Pd", "2d", "1/3", "2/3", 0.6643], ["Sb", "1b", 0, 0, 0.5]]}}, "notes_on_the_results": {"notes": ["The relaxed crystal is itself among the listed phases, one from Alexandria.", "No lower state came from starting with parallel spins."]}, "run_times": {"relaxation_and_ground_state": ["The learned potential PET-MAD, first guess at the structure, which DFT may not use (6 atoms): 12 s on 4 vCPUs (AMD EPYC).", "r²SCAN single point, 5 runs (6 atoms): from 7 s (448 k-points, light settings) to 12 s (972 k-points) on 4 vCPUs (AMD EPYC), summing to 49 s.", "r²SCAN relaxation (6 atoms, 448 k-points, 5 steps): 16 s on 4 vCPUs (AMD EPYC).", "r²SCAN single point with band energies (6 atoms, 525 k-points, bands at 231 k-points): 22 s on 4 vCPUs (AMD EPYC).", "r²SCAN single point with density of states (6 atoms, 243 k-points, 1,944-point k-mesh for the density of states): 11 s on 4 vCPUs (AMD EPYC).", "r²SCAN+SOC single point with density of states (6 atoms, 243 k-points, 1,944-point k-mesh for the density of states): 18 s on 16 vCPUs (AMD EPYC).", "Together these used 12 vCPU-minutes."]}}